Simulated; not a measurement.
{"formula": "Na5AuSe12", "space_group": "P2_1", "property": "refractive index and optical absorption", "method": {"name": "r²SCAN+rVV10 by independent particles, moved to HSE06's gap, without excitons, local fields, phonons or spin–orbit coupling", "program": "dft", "known_error": "In our tests on 54 crystals with direct gaps over 1.2 eV, it missed the refractive index measured below the gap by 3% on average, while Abbe numbers were about a quarter too high, and absorption near the edge was often only half the measured."}, "notes": ["Local fields, which are strong in a molecule or a molecular ion, would lower the index most along its bonds, and can halve the birefringence. If p, d or f levels of Au form a band edge, spin–orbit coupling mixes them, which can brighten a weak or forbidden transition, though not one that parity forbids.", "The onsets share the error of HSE06's gap. In our tests on 150 semiconductors to which it gave 1 to 4 eV, HSE06 missed the measured gap by 0.3 eV on average, and was up to about 1 eV too narrow in ionic ones.", "Coordinates of k are in the reciprocal axes of the conventional cell."], "caution": "The crystal's structure or ground state is in some doubt; see the notes after the results.", "values": {"refractive_index_at_long_wavelengths": 2.8, "electronic_permittivity": 7.83, "refractive_index_at_589_nm": 2.69, "refractive_index_at_589_nm_by_polarisation": {"at 29° from c": 2.2, "along b": 2.89, "at 12° from a": 3.05}, "birefringence_at_long_wavelengths": 0.163, "birefringence_at_589_nm": 0.851, "abbe_number": null, "onset_of_direct_absorption_at_1_per_μm_eV": 1.64, "onset_above_band_gap_eV": 0.11, "onset_of_direct_absorption_at_10_per_μm_eV": 1.72, "direct_absorption_at_589_nm_per_μm": 24, "efficiency_of_an_ideal_solar_cell_0.5_μm_thick_by_direct_absorption_percent": 27.4}, "structure": {"cell": {"a": 7.142, "b": 16.556, "c": 8.281, "beta": 107.22}, "sites": [["Na", "2a", 0.1224, 0, 0.0967], ["Na", "2a", 0.23, 0.1955, 0.0148], ["Na", "2a", 0.208, 0.7749, 0.3477], ["Na", "2a", 0.2852, 0.5548, 0.5776], ["Na", "2a", 0.3408, 0.3722, 0.2902], ["Au", "2a", 0.2114, 0.7847, 0.8427], ["Se", "2a", 0.003, 0.849, 0.573], ["Se", "2a", 0.0377, 0.6514, 0.7547], ["Se", "2a", 0.0464, 0.5919, 0.227], ["Se", "2a", 0.0933, 0.3553, 0.9405], ["Se", "2a", 0.1516, 0.9759, 0.5502], ["Se", "2a", 0.2323, 0.1793, 0.4845], ["Se", "2a", 0.3152, 0.5872, 0.1163], ["Se", "2a", 0.3548, 0.3891, 0.8313], ["Se", "2a", 0.3915, 0.943, 0.415], ["Se", "2a", 0.3896, 0.9167, 0.9182], ["Se", "2a", 0.4245, 0.7221, 0.1118], ["Se", "2a", 0.4856, 0.2028, 0.36]], "relaxed_in": "r²SCAN+rVV10", "starting_structure": "a measured one from the Crystallography Open Database"}, "ground_state": {"method": "r²SCAN+rVV10", "program": "dft", "energy_above_hull_meV_per_atom": 0, "magnetic_order": "none"}, "notes_on_the_results": {"notes": ["Every transition is moved up by 0.44 eV, which makes the least direct gap 1.64 eV, as in HSE06. The band gap in HSE06 is 1.53 eV, and without phonons nothing is absorbed between the two.", "The transition across r²SCAN+rVV10's least direct gap, at a point near k = (0.37, 0, 0.3), is weak: its Kane energy 2|p|²/m is 0.14 eV, as a mean over polarisations. The first transition at that point whose mean Kane energy is 1 eV or more lies 1.87 eV higher. But absorption is strong just above that gap, so the transition across the least direct gap doesn't describe the edge.", "The polarisations' onsets lie close together: their spread, from where one reaches 1 per μm to where all do, is 0.06 eV.", "Up to 9 eV, the mean ε₂, smoothed by 0.1 eV, has peaks of 7.6 at 1.9 eV, 7.8 at 3.4 eV, 5.8 at 5.2 eV and 5.7 at 7.0 eV.", "Light of 589 nm lies above the direct gap, so the index there is the real part of a complex one, which we haven't tested and which can change fast with the wavelength. The mean index doesn't rise from 656 nm to 486, where it is 3.17 and 2.81, so it has no Abbe number.", "Sunlight (AM1.5G) offers 28.0 mA/cm² above the band gap of 1.53 eV, of which a film 500 nm thick on a mirror, with no reflection at its front, absorbs 24.3 by direct transitions. With only the radiative loss of a perfect absorber with that gap, a film's efficiency would be 27.4%.", "The remaining notes are on the crystal's structure and ground state.", "At its size, the gap in r²SCAN+rVV10 is typically 20 to 40% too narrow, by our tests, and can be under half the real one."]}, "run_times": {"this_property": ["HSE06 single point with band energies (36 atoms, 6 k-points, bands at 10 k-points): 2.2 min on 32 vCPUs (Intel Xeon).", "r²SCAN+rVV10 single point with independent-particle optics (36 atoms, 18 k-points, 424 bands, k·p interpolation between the k-points): 78 s on 16 vCPUs (AMD EPYC).", "r²SCAN+rVV10 single point with independent-particle optics (36 atoms, 18 k-points, 1 k-point for the optics, 54 empty bands): 2.6 min on 16 vCPUs (Intel Xeon).", "Together these used 2.2 vCPU-hours."]}}